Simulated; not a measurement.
{"formula": "Ho6RhBi2", "space_group": "P-62m", "property": "relaxed structure and formation energy", "method": {"name": "r²SCAN+rVV10", "program": "our DFT code", "known_error": "On compounds with a large volume per atom in our tests, it missed measured formation enthalpies by 0.06 eV per atom and volumes by 1.7% on average. Its competing phases and elements may have used one too. Put on one zero, their energies agreed within 0.13 meV per atom in nine of ten, but about one magnetic run in fifty ended in another state."}, "notes": ["A learned potential took the relaxation's first steps, and DFT finished it. No distortion of lower symmetry was looked for, except any that an order of spins or orbitals brings, so the crystal may be unstable against one.", "The values with spin–orbit coupling rest on a further run, with no atom moved and the spins started along c. All the others leave it out. In our tests on six compounds, our DFT code and VASP differed by 0.01 eV per atom on average in the coupling's effect on the formation energy. The coupling's change in the states at the Fermi level is from a coarse mesh of k-points, which in our tests left it up to 0.06 per eV per atom off.", "The hull is built from a list of measured and predicted phases of these elements, in the same method. Most of those were relaxed by a learned potential and then loosely by DFT, which in a few left the potential's cell as it was.", "The states at the Fermi level are averaged over about 0.1 eV.", "A label such as Ho1 counts that element's sites, in the structure's order.", "Our list of phases has no other structure of this formula, so none was compared.", "Ho is calculated as trivalent, with its 4f electrons held in the core, so their moment and levels are left out. Its PAW file is pslibrary's, regenerated with an added f projector that was set by agreement with VASP.", "Its values with spin–orbit coupling are our DFT code's without it, plus the changes that VASP finds in r²SCAN, since our DFT code can't add it with our PAW files that hold 4f electrons in the core.", "r²SCAN+rVV10 can give a metal moments that are too large, or that the real one lacks, and can choose the wrong order."], "caution": "Some of these results are doubtful; see the notes after them.", "structure": {"cell": {"a": 8.279, "c": 4.094}, "sites": [["Ho", "3f", 0.3956, 0, 0], ["Ho", "3g", 0.7622, 0, 0.5], ["Rh", "1a", 0, 0, 0], ["Bi", "2d", "1/3", "2/3", 0.5]], "relaxed_in": "r²SCAN+rVV10", "before_relaxation": {"source": "a calculated one from the Materials Project", "space_group": "P-62m", "cell": {"a": 8.337, "c": 4.123}, "sites": [["Ho", "3f", 0.3949, 0, 0], ["Ho", "3g", 0.7629, 0, 0.5], ["Rh", "1a", 0, 0, 0], ["Bi", "2d", "1/3", "2/3", 0.5]]}}, "values": {"formation_energy_eV_per_atom": -0.752, "energy_above_hull_meV_per_atom": 10, "band_gap_eV": 0.0, "states_at_fermi_level_per_eV_per_atom": 0.47, "unenhanced_sommerfeld_coefficient_mJ_per_K2_per_mol_of_atoms": 1.12, "density_g_per_cm3": 10.32, "volume_Å3_per_atom": 27.01, "magnetic_order_without_4f_moments": "ferromagnetic", "kind_of_order_is_decided_in_this_method": true, "net_moment_without_4f_moments_μB_per_formula_unit": 3.13, "formation_energy_with_spin_orbit_eV_per_atom": -0.734, "band_gap_with_spin_orbit_eV": 0.0, "states_at_fermi_level_with_spin_orbit_per_eV_per_atom": 0.51, "dimensions_of_bonding": 3, "is_polar": false, "nearest_neighbours_Å": {"Ho–Rh": 2.84, "Ho–Bi": 3.23}, "neighbours": {"Ho1": "4 Bi at 3.26 Å, 1 Rh at 3.28 Å and 6 Ho (4 at 3.51 and 2 at 3.66 Å)", "Ho2": "2 Rh at 2.84 Å (92° apart), 2 Bi at 3.23 Å and 8 Ho (2 at 3.41, 4 at 3.51 and 2 at 3.66 Å)", "Rh": "9 Ho (6 at 2.84 and 3 at 3.28 Å)", "Bi": "9 Ho (3 at 3.23 and 6 at 3.26 Å)"}, "lowest_mixture_of_other_formulas": [{"formula": "Ho5RhBi2", "space_group": "Pnma", "share_of_atoms": 0.889, "formation_energy_eV_per_atom": -0.857, "structure_is_by_analogy": true}, {"formula": "Ho", "share_of_atoms": 0.111}], "energy_above_that_mixture_meV_per_atom": 10}, "notes_on_the_results": {"notes": ["Its only moments lie outside the 4f shells of Ho. The real crystal's order would be set by the 4f moments, which are left out.", "The formation energy is relative to hcp Ho (with weak ferromagnetic 5d moments in r²SCAN+rVV10; another order or stacking of that metal may lie slightly lower), fcc Rh and rhombohedral Bi.", "The relaxed crystal is itself among the listed phases, one from the Materials Project, and the Materials Project or the COD lists a sample in its space group.", "Formation energies here have false steps from one lanthanide to the next. The energy above the hull mostly cancels these steps. These calculations overstate the lanthanides' contraction. In our r²SCAN tests against measured cells, insulators' volumes were typically 2% too large with Pr or Nd and 1 to 2% too small with Dy to Tm, against 0.5% too large with Y, La or Lu.", "Its lanthanide's own metal may have a lower magnetic order or stacking than we have counted, which could raise the energy above the hull slightly."]}, "run_times": {"relaxation_and_ground_state": ["Our DFT code, r²SCAN+rVV10 single point, 9 runs: from 12 s (9 atoms, 250 k-points, light settings) to 2.4 min (18 atoms, 5×5×5 k-mesh, spin-polarised, light settings) on 4 vCPUs, summing to 11 min.", "Our DFT code, r²SCAN+rVV10 single point (9 atoms, 250 k-points, spin-polarised, light settings): 22 s on 16 vCPUs (AMD EPYC).", "Our DFT code, r²SCAN+rVV10 single point (18 atoms, 180 k-points, spin-polarised, light settings): 6 s on one H100 GPU.", "Our DFT code, r²SCAN+rVV10 relaxation, 2 runs (9 atoms, 225 k-points): 24 s (4 steps) and 2.2 min (spin-polarised, 5 steps) on 4 vCPUs (Intel Xeon).", "Our DFT code, r²SCAN+rVV10 single point with band energies (9 atoms, 432 k-points, bands at 98 k-points, spin-polarised): 2.9 min on 4 vCPUs (Intel Xeon Platinum 8259CL)."]}}